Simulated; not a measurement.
{"formula": "Y4ZnGa3", "space_group": "P4/mmm", "property": "electric field gradients and quadrupole couplings", "method": {"name": "r²SCAN", "program": "dft", "known_error": "In our tests on 74 crystals, 83 quadrupole couplings of various elements lay typically 10% from the measured ones, and within 25% four times in five, though small ones can be far off."}, "notes": ["The gradients are for atoms at rest. Vzz is the tensor's principal value of largest size. A coupling is the size of eQVzz/h, for the isotope's tabulated quadrupole moment Q (Stone, IAEA, INDC(NDS)-0833, 2021). A site's number counts its element's sites in the structure's order."], "caution": "Some of these results are doubtful; see the notes after them.", "structure": {"cell": {"a": 5.038, "c": 7.119}, "sites": [["Y", "4i", 0, 0.5, 0.2491], ["Zn", "1a", 0, 0, 0], ["Ga", "1b", 0, 0, 0.5], ["Ga", "1c", 0.5, 0.5, 0], ["Ga", "1d", 0.5, 0.5, 0.5]], "relaxed_in": "r²SCAN", "starting_structure": "a calculated one from the Alexandria database"}, "values": {"sites": {"Y": {"Vzz_1e21_V_per_m2": 0.15, "asymmetry": 0.89}, "Zn": {"Vzz_1e21_V_per_m2": 0.9, "asymmetry": 0.0, "isotope": "67Zn", "quadrupole_coupling_size_MHz": 2.65, "highest_NQR_line_MHz": 0.794}, "Ga1": {"Vzz_1e21_V_per_m2": -2.19, "asymmetry": 0.0, "Vzz_axis": "along c", "isotope": "69Ga", "quadrupole_coupling_size_MHz": 9.06, "highest_NQR_line_MHz": 4.53}, "Ga2": {"Vzz_1e21_V_per_m2": 2.16, "asymmetry": 0.0, "Vzz_axis": "along c", "isotope": "69Ga", "quadrupole_coupling_size_MHz": 8.91, "highest_NQR_line_MHz": 4.46}, "Ga3": {"Vzz_1e21_V_per_m2": -0.56, "asymmetry": 0.0, "Vzz_axis": "along c", "isotope": "69Ga", "quadrupole_coupling_size_MHz": 2.34, "highest_NQR_line_MHz": 1.17}}}, "ground_state": {"method": "r²SCAN", "program": "dft", "energy_above_hull_meV_per_atom": 68, "magnetic_order": "none"}, "notes_on_the_results": {"notes": ["By Löwdin's projections, Ga1's p orbital along the axis of Vzz holds 0.93 electrons, and the two across it 0.78 each on average; Ga2's p orbital along the axis of Vzz holds 0.77 electrons, and the two across it 0.92 each on average; Ga3's p orbital along the axis of Vzz holds 0.79 electrons, and the two across it 0.79 each on average. These counts move charge from anions to cations, so they compare only between sites with like neighbours, and to about 0.03 electron. In our tests an imbalance of under 0.2 electron followed the gradient poorly.", "At Y and Zn, a coarser mesh of k-points may change the gradient by up to a quarter, or by 0.04 × 10²¹ V/m² where it is small.", "Where the asymmetry is near 1, Vzz's sign and axis say little.", "The remaining notes are on the crystal's structure and ground state.", "Another structure of this formula, one from the Materials Project in space group Imm2, lies 54 meV per atom below the crystal."]}, "run_times": {"this_property": ["r²SCAN single point with electric field gradients (8 atoms, 2,048 k-points): 9 s on 16 vCPUs (AMD EPYC).", "r²SCAN single point with electric field gradients (8 atoms, 972 k-points): 46 s on 4 vCPUs (Intel Xeon).", "r²SCAN single point (8 atoms, 490 k-points): 36 s on 4 vCPUs (Intel Xeon).", "Together these used 7.9 vCPU-minutes."]}}